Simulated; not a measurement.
{"series": "Loss of OSiMe3 from Se(OSiMe3)Z as a radical, in the gas", "what_changes": "the ligand Z, which stays", "about": "These values are gathered from the members' own records, and the series may have further members that aren't given here. A pair of members is compared in the methods that have both. The methods disagree on it if two put it in opposite orders, each by more than any stated margin, and it's otherwise too close to tell if one is within that margin. Signs are counted likewise. A percentage is null where the mean size is within the margin. Agreement between methods doesn't show that they're right.", "quantities": [{"quantity": "the reaction's enthalpy at 298 K, in kJ/mol", "methods_and_checks": ["Single points, in Gaussian bases, on PBE0-D3(BJ) structures, with shared vibrational and spin–orbit terms. CCSD(T) is in a triple-zeta basis, with MP2's correction to quadruple zeta. A member may never have been made. The check that follows covers only the members that are marked as within it. On 36 measured main-group bond enthalpies (nearly all to H, halogens or alkyls, and none of them to Ga or In), ωB97M-V is off by a mean of 10 kJ/mol (3.1%), and passes the marks that were set beforehand."], "members": [{"member": "SeH(OSiMe3) (Z = H)", "ωB97M-V": 258.7, "PBE0-D3(BJ)": 254.3, "r²SCAN-D4": 245.4, "ωB97M(2)": 270.1, "CCSD(T)": 265.4}, {"member": "SeMe(OSiMe3) (Z = Me)", "ωB97M-V": 269.8, "PBE0-D3(BJ)": 263.5, "r²SCAN-D4": 255.4, "ωB97M(2)": 282.0, "CCSD(T)": 277.8}, {"member": "SeCl(OSiMe3) (Z = Cl)", "ωB97M-V": 274.6, "PBE0-D3(BJ)": 269.4, "r²SCAN-D4": 263.1, "ωB97M(2)": 286.8, "CCSD(T)": 281.7}, {"member": "Se(OSiMe3)2 (Z = OSiMe3, trimethylsiloxo)", "ωB97M-V": 293.8, "PBE0-D3(BJ)": 286.8, "r²SCAN-D4": 279.4, "ωB97M(2)": 304.1, "CCSD(T)": 301.2}], "agreement": {"margin": 4.0, "all methods": {"on_each_member's_sign": {"agree": 4, "disagree": 0}, "on_each_pair's_order": {"agree": 5, "disagree": 0, "too_close_to_tell": 1}}, "PBE0-D3(BJ) against ωB97M-V": {"on_each_member's_sign": {"agree": 4, "disagree": 0}, "on_each_pair's_order": {"agree": 6, "disagree": 0}, "mean_difference": -5.73, "mean_absolute_difference_as_percent_of_the_mean_size": 2.1, "mean_absolute_difference_in_changes_between_members_as_percent_of_their_mean_size": 8.1}, "r²SCAN-D4 against ωB97M-V": {"on_each_member's_sign": {"agree": 4, "disagree": 0}, "on_each_pair's_order": {"agree": 6, "disagree": 0}, "mean_difference": -13.4, "mean_absolute_difference_as_percent_of_the_mean_size": 4.9, "mean_absolute_difference_in_changes_between_members_as_percent_of_their_mean_size": 8.9}, "ωB97M(2) against ωB97M-V": {"on_each_member's_sign": {"agree": 4, "disagree": 0}, "on_each_pair's_order": {"agree": 6, "disagree": 0}, "mean_difference": 11.5, "mean_absolute_difference_as_percent_of_the_mean_size": 4.2, "mean_absolute_difference_in_changes_between_members_as_percent_of_their_mean_size": 5.9}, "CCSD(T) against ωB97M-V": {"on_each_member's_sign": {"agree": 4, "disagree": 0}, "on_each_pair's_order": {"agree": 5, "disagree": 0, "too_close_to_tell": 1}, "mean_difference": 7.3, "mean_absolute_difference_as_percent_of_the_mean_size": 2.7, "mean_absolute_difference_in_changes_between_members_as_percent_of_their_mean_size": 3.8}}}, {"quantity": "the length of the bond that breaks, in Å", "methods_and_checks": ["Relaxed in PBE0-D3(BJ), in the DFT code. On 33 measured gas-phase bond lengths, PBE0-D3(BJ) is off by a mean of 0.009 Å (0.5%), and passes the marks that were set beforehand."], "members": [{"member": "SeH(OSiMe3) (Z = H)", "PBE0-D3(BJ)": 1.792}, {"member": "SeMe(OSiMe3) (Z = Me)", "PBE0-D3(BJ)": 1.797}, {"member": "SeCl(OSiMe3) (Z = Cl)", "PBE0-D3(BJ)": 1.762}, {"member": "Se(OSiMe3)2 (Z = OSiMe3, trimethylsiloxo)", "PBE0-D3(BJ)": 1.777}]}]}